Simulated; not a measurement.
{"formula": "Sr4HfTi3O12", "space_group": "Cmmm", "property": "Seebeck coefficient against doping and temperature", "of": {"carriers": "holes"}, "method": {"name": "Boltzmann equation at a constant relaxation time, on HSE06's bands with spin–orbit coupling, as our own script fitted them to its levels and r²SCAN's", "program": "The DFT code and BoltzTraP2 26.3.1", "known_error": "In our only tests with gaps over 1 eV in r²SCAN, on three oxides and TiCoSb, whose gaps reach 2.2 eV, it fell short of all 14 measured coefficients, typically by a third."}, "notes": ["BoltzTraP2 interpolated the bands from 255 k-points that symmetry leaves distinct, and misses further points near the edges by about 2 meV.", "Each mass is that of one parabolic band with as many holes and the same conductivity or Seebeck coefficient.", "The values without an axis are for grains of all orientations side by side.", "While one sign of carrier conducts, the coefficient depends on how the relaxation time changes with energy, and not on its length. The second set of values has scattering in proportion to the density of states, which in doped crystals missed measurements by more, nearly always falling short, and sometimes had the wrong sign.", "Doping only moves the Fermi level in the static crystal's bands, which is crude at 10²¹ per cm³. Phonon drag and polarons are left out, and whether the crystal can be so doped or so heated isn't calculated.", "The remaining notes are on the crystal's structure and ground state.", "The gap in r²SCAN is typically 20 to 30% too narrow, by our tests."], "caution": "Some of these results are doubtful; see the notes after them.", "values": {"net_doping_per_cm3": [1e+18, 1e+19, 1e+20, 1e+21], "seebeck_coefficient_microvolt_per_K": {"300 K": [717, 519, 323, 144], "600 K": [799, 601, 403, 210], "900 K": [839, 641, 443, 246]}, "seebeck_coefficient_with_scattering_by_density_of_states_microvolt_per_K": {"300 K": [644, 447, 258, 114], "600 K": [766, 568, 372, 192], "900 K": [817, 619, 421, 229]}, "seebeck_coefficient_by_axis_microvolt_per_K": {"a": {"300 K": [729, 531, 335, 156], "600 K": [812, 614, 416, 221], "900 K": [846, 648, 449, 251]}, "b": {"300 K": [696, 498, 303, 124], "600 K": [781, 582, 385, 194], "900 K": [829, 631, 433, 239]}, "c": {"300 K": [723, 525, 329, 148], "600 K": [800, 602, 404, 209], "900 K": [839, 640, 442, 245]}}, "conductivity_over_relaxation_time_1e18_per_ohm_m_s": {"300 K": [0.013, 0.13, 1.3, 13], "600 K": [0.013, 0.13, 1.2, 12], "900 K": [0.012, 0.12, 1.2, 12]}, "conductivity_over_relaxation_time_by_axis_1e18_per_ohm_m_s": {"a": {"300 K": [0.012, 0.12, 1.2, 12], "600 K": [0.012, 0.12, 1.2, 13], "900 K": [0.013, 0.13, 1.3, 13]}, "b": {"300 K": [0.012, 0.12, 1.2, 9.9], "600 K": [0.0093, 0.093, 0.92, 8.6], "900 K": [0.0084, 0.084, 0.84, 8.1]}, "c": {"300 K": [0.017, 0.17, 1.6, 16], "600 K": [0.016, 0.16, 1.6, 16], "900 K": [0.015, 0.15, 1.5, 15]}}, "fermi_level_below_the_valence_band_top_eV": {"300 K": [-0.14, -0.08, -0.02, 0.06], "600 K": [-0.35, -0.23, -0.11, 0.03], "900 K": [-0.57, -0.39, -0.21, -0.02]}, "conductivity_mass_in_electron_masses": {"300 K": [2.1, 2.1, 2.1, 2.2], "600 K": [2.3, 2.3, 2.3, 2.3], "900 K": [2.3, 2.3, 2.3, 2.4]}, "seebeck_mass_in_electron_masses": {"300 K": [5.7, 5.7, 5.7, 5.8], "600 K": [5.3, 5.3, 5.3, 5.2], "900 K": [4.8, 4.8, 4.8, 4.7]}, "highest_power_factor_over_relaxation_time_1e10_W_per_m_K2_s": {"300 K": 27, "600 K": 54, "900 K": 72}, "doping_at_that_power_factor_per_cm3": {"300 K": 1e+21, "600 K": 1e+21, "900 K": 1e+21}, "seebeck_coefficient_at_that_power_factor_microvolt_per_K": {"300 K": 147, "600 K": 210, "900 K": 246}, "gap_of_these_bands_eV": 3.39}, "structure": {"cell": {"a": 7.921, "b": 15.817, "c": 3.978}, "sites": [["Sr", "8p", 0.2419, 0.1278, 0], ["Hf", "2c", 0.5, 0, 0.5], ["Ti", "2d", 0, 0, 0.5], ["Ti", "4j", 0, 0.2493, 0.5], ["O", "2a", 0, 0, 0], ["O", "2b", 0.5, 0, 0], ["O", "4f", 0.25, 0.25, 0.5], ["O", "4h", 0.2417, 0, 0.5], ["O", "4i", 0, 0.2466, 0], ["O", "4j", 0, 0.1249, 0.5], ["O", "4j", 0, 0.3696, 0.5]], "relaxed_in": "r²SCAN", "starting_structure": "a calculated one from the Materials Project"}, "ground_state": {"method": "r²SCAN", "program": "dft", "energy_above_hull_meV_per_atom": 22, "magnetic_order": "none"}, "notes_on_the_results": {"notes": ["The bands are r²SCAN's, corrected by a fit to HSE06's own levels at 41 k-points. Near the edges the fit misses a point that is left out of it by about 2 meV, on average.", "The bands have a gap of 3.39 eV, against a gap of 2.29 eV in r²SCAN with spin–orbit coupling.", "Within 0.3 eV of their top, the valence bands have maxima at the zone-boundary point k = (0, 1, 0.5) (one valley, shared by 2 bands), at the zone-boundary point k = (0, 1, 0.5) (one valley, 0.03 eV lower), at the zone-boundary point k = (0, 0, 0.5) (one valley, 0.08 eV lower) and at the zone-boundary point k = (0, 1, 0.5) (one valley, 0.09 eV lower). Here k is in the reciprocal axes of the conventional cell. Valleys with a barrier of under 15 meV between them count as one.", "The highest power factor is sought among the dopings of 10¹⁷ to 10²¹ per cm³ that give the coefficient the carriers' own sign, and leave the Fermi level within 0.5 eV of the gap. At 600 and 900 K it is still rising at one of those limits."]}, "run_times": {"this_property": ["r²SCAN+SOC single point with band energies, 7 runs (20 atoms, 32 k-points): from 17 s (bands at 11 k-points) to 75 s (bands at 71 k-points) on 16 vCPUs (Intel Xeon), summing to 6.3 min.", "Gaussian-process model of a hybrid's correction to the bands, 3 runs: 2 s each on 4 vCPUs (Intel Xeon), summing to 6 s.", "HSE06+SOC single point with band energies, 5 runs (20 atoms, 32 k-points, bands at 6 k-points, light settings): 78 s to 2.2 min each on 32 vCPUs (Intel Xeon), summing to 8.2 min.", "BoltzTraP2, band interpolation and Boltzmann transport (20 atoms, 16 bands, 255 irreducible k-points): 5 s on 4 vCPUs (Intel Xeon).", "BoltzTraP2, band interpolation and search for valleys (20 atoms, 16 bands, 255 irreducible k-points): 3 s on 4 vCPUs (Intel Xeon).", "Together these used 6.1 vCPU-hours."]}}